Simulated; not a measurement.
{"formula": "ScCuIn", "space_group": "Pmma", "property": "relaxed structure and formation energy", "method": {"name": "r²SCAN", "program": "dft", "known_error": "On alloys and other crystals with few anions or none in our tests, it missed measured formation enthalpies by 0.05 eV per atom and volumes by 1.5% on average. Its competing phases and elements may have used any of our builds. Put on one zero, their energies agreed within 0.13 meV per atom in nine of ten, but about one magnetic run in fifty ended in another state."}, "notes": ["A learned potential took the relaxation's first steps, and DFT finished it. No distortion of lower symmetry was looked for, except any that an order of spins or orbitals brings, so the crystal may be unstable against one.", "The hull is built from a list of measured and predicted phases of these elements, in the same method. Most of those were relaxed by a learned potential and then loosely by DFT, which in a few left the potential's cell as it was.", "In our tests the cohesive energies of 22 transition metals missed by 0.4 eV per atom on average, and a compound carries its elements' errors in proportion.", "The states at the Fermi level are averaged over about 0.1 eV.", "A label such as Sc1 counts that element's sites, in the structure's order.", "The formation energy is relative to hcp Sc (ferromagnetic in r²SCAN, unlike the real metal; the moments lower that metal by about 40 meV per Sc atom), fcc Cu and tetragonal In."], "structure": {"cell": {"a": 12.885, "b": 3.477, "c": 7.453}, "sites": [["Sc", "2e", 0.25, 0, 0.1713], ["Sc", "4i", 0.051, 0, 0.7872], ["Cu", "2e", 0.25, 0, 0.5665], ["Cu", "4j", 0.0892, 0.5, 0.0668], ["In", "2f", 0.25, 0.5, 0.8368], ["In", "4j", 0.1115, 0.5, 0.4304]], "relaxed_in": "r²SCAN", "before_relaxation": {"source": "a calculated one from the Alexandria database", "space_group": "Pmma", "cell": {"a": 13.088, "b": 3.464, "c": 7.539}, "sites": [["Sc", "2e", 0.25, 0, 0.1746], ["Sc", "4i", 0.052, 0, 0.7872], ["Cu", "2e", 0.25, 0, 0.568], ["Cu", "4j", 0.0888, 0.5, 0.0678], ["In", "2f", 0.25, 0.5, 0.8405], ["In", "4j", 0.1104, 0.5, 0.4312]]}}, "values": {"formation_energy_eV_per_atom": -0.423, "energy_above_hull_meV_per_atom": 8, "cohesive_energy_eV_per_atom": 3.86, "band_gap_eV": 0.0, "states_at_fermi_level_per_eV_per_atom": 0.34, "unenhanced_sommerfeld_coefficient_mJ_per_K2_per_mol_of_atoms": 0.8, "density_g_per_cm3": 6.66, "volume_Å3_per_atom": 18.55, "magnetic_order": "none", "dimensions_of_bonding": 3, "is_polar": false, "nearest_neighbours_Å": {"Cu–Cu": 2.5, "Cu–In": 2.66, "Sc–Cu": 2.73}, "neighbours": {"Sc1": "5 Cu (4 at 2.81 and 1 at 2.95 Å), 6 In (2 at 3.04 and 4 at 3.15 Å) and 2 Sc at 3.48 Å", "Sc2": "5 Cu (2 at 2.73, 2 at 2.76 and 1 at 3.05 Å), 6 In (2 at 3.12, 2 at 3.17 and 2 at 3.27 Å) and 3 Sc (1 at 3.43 and 2 at 3.48 Å)", "Cu1": "6 In (2 at 2.66 and 4 at 2.69 Å) and 3 Sc (1 at 2.95 and 2 at 3.05 Å)", "Cu2": "1 Cu at 2.50 Å, 2 In at 2.69 and 2.73 Å and 6 Sc (2 at 2.73, 2 at 2.76 and 2 at 2.81 Å)", "In1": "4 Cu (2 at 2.66 and 2 at 2.69 Å) and 6 Sc (2 at 3.04 and 4 at 3.12 Å)", "In2": "3 Cu (2 at 2.69 and 1 at 2.73 Å), 5 In (1 at 3.05 and 4 at 3.48 to 3.57 Å) and 6 Sc (2 at 3.15, 2 at 3.17 and 2 at 3.27 Å)"}, "lowest_mixture_of_other_formulas": [{"formula": "ScIn", "space_group": "P4/mmm", "share_of_atoms": 0.5, "formation_energy_eV_per_atom": -0.556, "structure_is_from": "the Materials Project"}, {"formula": "ScCu4In", "space_group": "F-43m", "share_of_atoms": 0.5, "formation_energy_eV_per_atom": -0.3, "structure_is_from": "the Materials Project"}], "energy_above_that_mixture_meV_per_atom": 5}, "notes_on_the_results": {"notes": ["The crystal lies 8 meV per atom above another structure of this formula, one built by analogy with a form of YCuIn, in space group P-62m. That structure has a formation energy of −0.431 eV per atom and 18.5 Å³ per atom, and is listed with 9 atoms in its primitive cell. On its own mesh of k-points, that structure's gap is zero in r²SCAN.", "No lower state came from starting with parallel or opposed spins."]}, "run_times": {"relaxation_and_ground_state": ["The learned potential PET-MAD, first guess at the structure, which DFT may not use (18 atoms): 14 s on 4 vCPUs (AMD EPYC).", "r²SCAN single point, 3 runs (18 atoms): from 25 s (96 k-points, light settings) to 58 s (36 k-points, spin-polarised) on 4 vCPUs (Intel Xeon), summing to 1.8 min.", "r²SCAN single point, 10 runs: from 11 s (18 atoms, 264 k-points) to 44 s (36 atoms, 75 k-points, spin-polarised, light settings) on 16 vCPUs, summing to 3.8 min.", "r²SCAN relaxation, 2 runs (18 atoms): 36 s (264 k-points, 5 steps) and 38 s (165 k-points, 6 steps) on 16 vCPUs.", "r²SCAN single point with band energies (18 atoms, 144 k-points, bands at 147 k-points): 24 s on 16 vCPUs (AMD EPYC).", "Together these used 94 vCPU-minutes."]}}